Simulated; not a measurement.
{"formula": "Rb3K4AgCl8", "space_group": "C2/m", "property": "orbital make-up of the electronic states", "method": {"name": "r²SCAN+rVV10, with Löwdin's projections of the states", "program": "our DFT code", "known_error": "In our tests on 61 crystals, our DFT code and VASP agreed within 0.05 eV on a centre and 1 point on a share nine times in ten, but another choice of orbitals often changes a share by 10 to 60% of itself, and typically moves a centre by 0.1 eV, or by 0.3 for an early metal's d and 0.7 for a metal's p."}, "notes": ["Our DFT code projects the states on free atoms' orbitals, made orthogonal by Löwdin's method, and our own script averages over energy, so counts and shares are approximate.", "A shell's centre is the mean energy of the middle 80% of its filled states, over all its element's atoms, and its marks are the means around their 10% and 90% points. Its count includes its share of the bonds, so a formally empty shell has one too.", "Energies are from the valence-band top, and states are counted down to −12 eV, or −17 for Rb 4p, K 3p and Cl 3p. A shell may have gaps between its marks, so its centre is a mean and needn't be a level. Weight in a distant band can pull a mark far out, and the centre too.", "The shares of the highest filled and the lowest empty state are means over any states that are degenerate with them. Those within 0.3 eV can differ, since a flatter band nearby can outweigh that state.", "These states are calculated without spin–orbit coupling, which would split Rb 4p.", "The remaining notes are on the crystal's structure and ground state.", "r²SCAN+rVV10 puts Cu's and Ag's filled d levels too high, so such a compound's gap is typically 1 to 2 eV too narrow, and can close."], "caution": "Some of these results are doubtful; see the notes after them.", "values": {"filled_shells": {"Rb 4p": {"electrons_per_atom": 6.0, "centre_eV": -9.09, "lower_mark_eV": -9.2, "upper_mark_eV": -9.0}, "K 3p": {"electrons_per_atom": 6.0, "centre_eV": -11.89, "lower_mark_eV": -12.6, "upper_mark_eV": -11.6}, "Ag 4d": {"electrons_per_atom": 10.0, "centre_eV": -1.29, "lower_mark_eV": -2.3, "upper_mark_eV": -0.2}, "Cl 3p": {"electrons_per_atom": 5.8, "centre_eV": -1.53, "lower_mark_eV": -2.2, "upper_mark_eV": -1.0}}, "shares_within_0.3_eV_of_the_valence_band_top_percent": {"Ag 4d": 51, "Cl 3p": 47, "the rest": 2}, "shares_within_0.3_eV_of_the_conduction_band_bottom_percent": {"Cl 3p": 6, "the rest": 94}, "shares_of_the_highest_filled_state_percent": {"Ag 4d": 50, "Cl 3p": 48, "the rest": 1}, "shares_of_the_lowest_empty_state_percent": {"Cl 3p": 3, "the rest": 97}}, "structure": {"cell": {"a": 15.325, "b": 8.85, "c": 8.817, "beta": 124.77}, "sites": [["Rb", "2a", 0, 0, 0], ["Rb", "4e", 0.25, 0.25, 0], ["K", "2c", 0, 0, 0.5], ["K", "2d", 0, 0.5, 0.5], ["K", "4f", 0.25, 0.25, 0.5], ["Ag", "2b", 0, 0.5, 0], ["Cl", "4i", 0.2483, 0, 0.7389], ["Cl", "4i", 0.255, 0, 0.265], ["Cl", "8j", 0.0045, 0.2753, 0.2379]], "relaxed_in": "r²SCAN+rVV10", "starting_structure": "a calculated one from the Alexandria database"}, "ground_state": {"method": "r²SCAN+rVV10", "program": "our DFT code", "energy_above_hull_meV_per_atom": 43, "magnetic_order": "none"}, "notes_on_the_results": {"notes": ["The highest energy at which Rb 4p holds most of the states is −8.96 eV, and the next band begins 6.20 eV above that. The highest energy at which K 3p holds most of the states is −11.56 eV, and the next band begins 2.30 eV above that.", "The rest of the states lies in shells that aren't named, such as most elements' outer s, or in no orbital, as between the atoms. At the conduction-band bottom it is so large that the named shells are a poor description. Most metals' empty p shells aren't projected on, so their neighbours' counts and shares take in part of that weight."]}, "run_times": {"this_property": ["Our DFT code, r²SCAN+rVV10 single point with density of states (16 atoms, 4×4×4 k-mesh, 8×8×8 k-mesh for the density of states): 66 s on 16 vCPUs (Intel Xeon)."]}}